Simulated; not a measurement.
{"formula": "Y2PtSi2", "space_group": "P4/mbm", "property": "relaxed structure and formation energy", "method": {"name": "r²SCAN", "program": "dft", "known_error": "On alloys and other crystals with few anions or none in our tests, it missed measured formation enthalpies by 0.05 eV per atom and volumes by 1.5% on average. Its competing phases and elements may have used any of our builds. Put on one zero, their energies agreed within 0.13 meV per atom in nine of ten, but about one magnetic run in fifty ended in another state."}, "notes": ["A learned potential took the relaxation's first steps, and DFT finished it. No distortion of lower symmetry was looked for, except any that an order of spins or orbitals brings, so the crystal may be unstable against one.", "The values with spin–orbit coupling rest on a further run, with no atom moved. All the others leave it out.", "The hull is built from a list of measured and predicted phases of these elements, in the same method. Most of those were relaxed by a learned potential and then loosely by DFT, which in a few left the potential's cell as it was.", "In our tests the cohesive energies of 22 transition metals missed by 0.4 eV per atom on average, and a compound carries its elements' errors in proportion.", "The states at the Fermi level are averaged over about 0.1 eV.", "The formation energy is relative to hcp Y (ferromagnetic in r²SCAN, unlike the real metal; the moments lower that metal by about 40 meV per Y atom), fcc Pt and diamond Si."], "values": {"formation_energy_eV_per_atom": -1.077, "energy_above_hull_meV_per_atom": 58, "cohesive_energy_eV_per_atom": 5.73, "band_gap_eV": 0.0, "states_at_fermi_level_per_eV_per_atom": 0.34, "unenhanced_sommerfeld_coefficient_mJ_per_K2_per_mol_of_atoms": 0.8, "density_g_per_cm3": 7.44, "volume_Å3_per_atom": 19.15, "magnetic_order": "none", "formation_energy_with_spin_orbit_eV_per_atom": -1.073, "band_gap_with_spin_orbit_eV": 0.0, "states_at_fermi_level_with_spin_orbit_per_eV_per_atom": 0.32, "dimensions_of_bonding": 3, "is_polar": false, "nearest_neighbours_Å": {"Si–Si": 2.46, "Pt–Si": 2.52, "Y–Si": 2.88}, "neighbours": {"Y": "6 Si (2 at 2.88 and 4 at 3.04 Å), 5 Y (1 at 3.19 and 4 at 3.39 Å) and 4 Pt at 3.31 Å", "Pt": "4 Si at 2.52 Å and 8 Y at 3.31 Å", "Si": "1 Si at 2.46 Å, 2 Pt at 2.52 Å and 6 Y (2 at 2.88 and 4 at 3.04 Å)"}, "lowest_mixture_of_other_formulas": [{"formula": "YPtSi", "space_group": "Pmmn", "share_of_atoms": 0.6, "formation_energy_eV_per_atom": -1.292, "structure_is_by_analogy": true}, {"formula": "YSi", "space_group": "Cmcm", "share_of_atoms": 0.4, "formation_energy_eV_per_atom": -0.9, "structure_is_from": "the Materials Project"}], "energy_above_that_mixture_meV_per_atom": 58}, "structure": {"cell": {"a": 6.48, "c": 4.561}, "sites": [["Y", "4g", 0.1739, 0.6739, 0], ["Pt", "2b", 0, 0, 0.5], ["Si", "4h", 0.3657, 0.8657, 0.5]], "relaxed_in": "r²SCAN", "before_relaxation": {"source": "a calculated one from the Open Quantum Materials Database", "space_group": "P4/mbm", "cell": {"a": 6.517, "c": 4.547}, "sites": [["Y", "4g", 0.174, 0.674, 0], ["Pt", "2b", 0, 0, 0.5], ["Si", "4h", 0.366, 0.866, 0.5]]}}, "notes_on_the_results": {"notes": ["Another structure of this formula, one from OQMD in space group C2/m, lies 43 meV per atom below the crystal. That structure has a formation energy of −1.121 eV per atom and 20.0 Å³ per atom, and is listed with 10 atoms in its primitive cell. On its own mesh of k-points, that structure's gap is zero in r²SCAN.", "No lower state came from starting with parallel spins."]}, "run_times": {"relaxation_and_ground_state": ["The learned potential PET-MAD, first guess at the structure, which DFT may not use (10 atoms): 11 s on 4 vCPUs (AMD EPYC).", "r²SCAN single point, 5 runs (10 atoms): from 5 s (160 k-points, light settings) to 30 s (448 k-points) on 4 vCPUs, summing to 76 s.", "r²SCAN relaxation (10 atoms, 200 k-points, 5 steps): 16 s on 4 vCPUs (AMD EPYC).", "r²SCAN single point with band energies (10 atoms, 216 k-points, bands at 128 k-points): 6 s on 16 vCPUs (AMD EPYC).", "r²SCAN single point with density of states (10 atoms, 175 k-points, 1,400-point k-mesh for the density of states): 6 s on 16 vCPUs (AMD EPYC).", "r²SCAN+SOC single point with density of states (10 atoms, 175 k-points, 1,400-point k-mesh for the density of states): 23 s on 16 vCPUs (AMD EPYC).", "Together these used 16 vCPU-minutes."]}}